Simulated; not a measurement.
{"formula": "SbI3Cl8", "space_group": "P-1", "property": "Mössbauer parameters", "of": {"nucleus": "121Sb"}, "method": {"name": "r²SCAN+rVV10", "program": "dft", "known_error": "In our tests its isomer shifts missed 16 measured ones by 0.5 mm/s on average, and its quadrupole couplings missed 83 measured ones of various elements, three of them Sb's, by 10% in the median."}, "notes": ["The parameters are for atoms at rest. Velocities are for the γ ray of 37.13 keV. The coupling is eQVzz, for the ground level's tabulated quadrupole moment Q of −543 mb (Stone, IAEA, INDC(NDS)-0833, 2021).", "The isomer shift is against InSb, from the density at the nucleus by a straight line that is fitted to the measured shifts of 16 sites. In our tests that line put InSb itself at +0.47 mm/s, and not at zero. How well it ranks similar crystals hasn't been tested.", "Spin–orbit coupling is left out, which can move the gradients at and beside Sb and I. In our tests it moved some heavy elements' by next to nothing, and Bi's in Bi₂Se₃ by over half.", "The remaining notes are on the crystal's structure and ground state.", "The gap of a halide in r²SCAN+rVV10 is typically 25 to 35% too narrow, by our tests."], "values": {"sites": {"Sb": {"isomer_shift_mm_per_s": 4.34, "quadrupole_coupling_mm_per_s": -4.5, "Vzz_1e21_V_per_m2": 10.3, "asymmetry": 0.42, "Vzz_axis": "towards a neighbouring Cl"}}}, "structure": {"cell": {"a": 7.024, "b": 7.021, "c": 7.689, "alpha": 88.47, "beta": 82.91, "gamma": 82.08}, "sites": [["Sb", "1a", 0, 0, 0], ["I", "1g", 0, 0.5, 0.5], ["I", "2i", 0.3428, 0.2669, 0.3263], ["Cl", "2i", 0.114, 0.9662, 0.6997], ["Cl", "2i", 0.1711, 0.2819, 0.0099], ["Cl", "2i", 0.2789, 0.7927, 0.0698], ["Cl", "2i", 0.5011, 0.2548, 0.5814]], "relaxed_in": "r²SCAN+rVV10", "starting_structure": "a measured one from the Crystallography Open Database"}, "ground_state": {"method": "r²SCAN+rVV10", "program": "dft", "energy_above_hull_meV_per_atom": 0, "magnetic_order": "none"}, "notes_on_the_results": {"notes": ["By Löwdin's projections, Sb's valence shell holds 1.28 s and 2.16 p electrons, of which the p orbital along the axis of Vzz holds 0.71 electrons, and the two across it 0.72 each on average. These counts move charge from anions to cations, so they compare only between sites with like neighbours, and to about 0.03 electron. In our tests an imbalance of under 0.2 electron followed the gradient poorly. In a few test crystals an s electron was worth about −19 mm/s of shift, and a p electron +1."]}, "run_times": {"this_property": ["r²SCAN+rVV10 single point with electric field gradients (12 atoms, 120 k-points): 15 s on 16 vCPUs (AMD EPYC).", "r²SCAN+rVV10 single point (12 atoms, 120 k-points): 18 s on 16 vCPUs (AMD EPYC).", "Together these used 8.8 vCPU-minutes."]}}